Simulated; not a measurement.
{"formula": "Li2NpPuS4", "space_group": "P2/m", "property": "relaxed structure and formation energy", "method": {"name": "r²SCAN", "program": "dft", "known_error": "On compounds of Pa to Cm in our tests, with or without rVV10, it missed over 50 measured formation enthalpies by 0.07 to 0.08 eV per atom and 147 volumes by 2.2% on average."}, "notes": ["A learned potential took the relaxation's first steps, and DFT finished it. No distortion of lower symmetry was looked for, except any that an order of spins or orbitals brings, so the crystal may be unstable against one.", "The values with spin–orbit coupling rest on a further run, with no atom moved and the spins started along c. All the others leave it out. With Pa to Cm we haven't tested the coupling's effect on the formation energy against measurement, and it can differ much between functionals and between programs.", "The hull is built from a list of measured and predicted phases of these elements, in the same method. Most of those were relaxed by a learned potential and then loosely by DFT, which in a few left the potential's cell as it was.", "In our tests the cohesive energies of Th to Cm missed by up to 1 eV per atom.", "The density takes Pu's mass number as 244.", "A label such as Li1 counts that element's sites, in the structure's order.", "Our list of phases has no other structure of this formula, so none was compared.", "A partly filled 5f shell has several states in r²SCAN, and a calculation can end in one that is up to 0.1 eV per atom above the lowest, with another gap and another ranking of the magnetic orders.", "The moments on neptunium and plutonium are the spins alone, without the orbital moment, which opposes the spin and is usually as large or larger. The real moments on neptunium and plutonium, and their order, may be quite different, or they may vanish. With five 5f electrons plutonium's real moment is about 1 μB at most, and with six it is zero, so a larger spin here doesn't mean a larger real moment.", "Neptunium and plutonium have no stable isotopes, so this crystal is radioactive.", "r²SCAN can choose the wrong magnetic order, or give one to a crystal that really has none."], "caution": "Some of these results are doubtful; see the notes after them.", "values": {"formation_energy_eV_per_atom": -1.908, "energy_above_hull_meV_per_atom": 17, "cohesive_energy_eV_per_atom": 4.73, "band_gap_eV": 0.2, "gap_is_direct": false, "least_direct_gap_eV": 0.39, "density_g_per_cm3": 5.99, "volume_Å3_per_atom": 21.61, "magnetic_order": "ferromagnetic", "kind_of_order_is_decided_in_this_method": false, "net_moment_μB_per_formula_unit": 9.0, "formation_energy_with_spin_orbit_eV_per_atom": -1.876, "band_gap_with_spin_orbit_eV": 0.17, "dimensions_of_bonding": 3, "is_polar": false, "nearest_neighbours_Å": {"Li–S": 2.77, "Np–S": 2.79, "Pu–S": 2.79}, "neighbours": {"Li1": "6 S (2 at 2.77 and 4 at 2.78 Å) [LiS₆ octahedron, angles 87 to 93°]", "Li2": "6 S (2 at 2.77 and 4 at 2.78 Å) [LiS₆ octahedron, angles 87 to 93°]", "Np": "6 S (2 at 2.79 and 4 at 2.80 Å) [NpS₆ octahedron]", "Pu": "6 S (2 at 2.79 and 4 at 2.80 Å) [PuS₆ octahedron]", "S1": "3 Li (1 at 2.77 and 2 at 2.78 Å), 1 Pu at 2.79 Å and 2 Np at 2.80 Å", "S2": "3 Li (1 at 2.77 and 2 at 2.78 Å), 1 Np at 2.79 Å and 2 Pu at 2.80 Å"}, "shortest_distances_of_other_pairs_Å": {"Li–Np": 3.85, "Li–Pu": 3.85}, "lowest_mixture_of_other_formulas": [{"formula": "Li2S", "space_group": "Fm-3m", "share_of_atoms": 0.375, "formation_energy_eV_per_atom": -1.511, "structure_is_from": "the Materials Project"}, {"formula": "Np2S3", "space_group": "Pnma", "share_of_atoms": 0.312, "formation_energy_eV_per_atom": -2.181, "structure_is_from": "the Materials Project"}, {"formula": "Pu2S3", "space_group": "Pnma", "share_of_atoms": 0.312, "formation_energy_eV_per_atom": -2.167, "structure_is_by_analogy": true}], "energy_above_that_mixture_meV_per_atom": 17}, "structure": {"cell": {"a": 6.587, "b": 4.038, "c": 6.946, "beta": 110.6}, "sites": [["Li", "1a", 0, 0, 0], ["Li", "1f", 0, 0.5, 0.5], ["Np", "1e", 0.5, 0.5, 0], ["Pu", "1g", 0.5, 0, 0.5], ["S", "2m", 0.2465, 0, 0.7484], ["S", "2n", 0.2472, 0.5, 0.2492]], "relaxed_in": "r²SCAN", "before_relaxation": {"source": "a calculated one from the Alexandria database", "left_out_as_compressed": true, "compared_with": "the relaxed cell, which is over 3% larger"}}, "notes_on_the_results": {"notes": ["Through its 6 S, Li1 shares edges with 6 Li, 4 Np and 2 Pu, and corners with 6 Pu. Through its 6 S, Li2 shares edges with 6 Li, 2 Np and 4 Pu, and corners with 6 Np. Through its 6 S, Np shares edges with 6 Li, 2 Np and 4 Pu, and corners with 6 Li. Through its 6 S, Pu shares edges with 6 Li, 4 Np and 2 Pu, and corners with 6 Li.", "The formation energy is relative to bcc Li, α-Np, distorted δ-Pu (not its usual form, antiferromagnetic in r²SCAN, unlike the real metal) and orthorhombic S₈.", "The magnetic order is undecided, since the states that were compared may fill their orbitals differently.", "The gap depends on the magnetic order: on the k-points of the final runs in r²SCAN, an order with opposed spins at +12.8 meV per Np or Pu atom has a gap about 0.5 eV wider than the given order's.", "Two rougher runs on one structure, from the same starting spins, ended 29 meV per atom apart, probably in different states of the electrons, so the differences between the crystal's magnetic orders are in doubt.", "The band gap is indirect, from the zone-boundary point k = (0.5, 0, 0) to the zone-boundary point k = (0.5, 0.5, 0). Both edges of the gap belong to the majority spin. The least direct gap within one spin lies at the zone-boundary point k = (0, 0.5, 0.5). r²SCAN puts the filled 5f levels of neptunium and plutonium too high and the empty ones too low, so the real gap may be much wider than r²SCAN's. Here k is in the reciprocal axes of the conventional cell.", "Spin–orbit coupling changes the gap by at most a third, and on average narrows the direct gaps by under a third of the least one, so the bands are taken not to be inverted by it.", "A run with spin–orbit coupling can settle in several states, so it was started both afresh and from the saved density of a run without the coupling. The start from the density gives the values with the coupling, since it ended 76 meV per Np or Pu atom below the fresh start, which had a gap of 0.08 eV. These starts can't rule out a still lower state. Each run that read the density was on the DFT code, and its time includes a repeat of the run that saved it."]}, "run_times": {"relaxation_and_ground_state": ["The learned potential PET-OMat, first guess at the structure, which DFT may not use (8 atoms): 10 s on 4 vCPUs (Intel Xeon).", "r²SCAN single point, 10 runs (8 atoms, spin-polarised): from 97 s to 5.6 min (both of those: 120 k-points, light settings) on 4 vCPUs (Intel Xeon), summing to 24 min.", "r²SCAN single point, 21 runs (spin-polarised): from 23 s (16 atoms, 60 k-points, light settings) to 18 min (32 atoms, 75 k-points) on 16 vCPUs, summing to 83 min.", "r²SCAN relaxation, with its SCF unconverged, 3 runs (spin-polarised): from 27 s (8 atoms, 240 k-points) to 2.8 min (32 atoms, 30 k-points) on 16 vCPUs, summing to 3.9 min.", "r²SCAN relaxation, 6 runs (spin-polarised): from 2.2 min (8 atoms, 120 k-points, 6 steps) to 7.9 min (8 atoms, 240 k-points, 7 steps) on 16 vCPUs, summing to 28 min.", "r²SCAN relaxation, 2 runs (spin-polarised): 4.7 min (16 atoms, 5×5×5 k-mesh, 2 steps) and 27 min (32 atoms, 30 k-points, 6 steps) on 32 vCPUs (Intel Xeon).", "r²SCAN single point with band energies, 3 runs (8 atoms, 240 k-points, spin-polarised): from 2.2 min (bands at 219 k-points) to 2.5 min (bands at 53 k-points) on 16 vCPUs (Intel Xeon), summing to 7.0 min.", "r²SCAN single point with band energies (8 atoms, 72 k-points, bands at 18 k-points, spin-polarised): 3.9 min on 4 vCPUs (Intel Xeon).", "r²SCAN+SOC single point with band energies, 2 runs (8 atoms, 72 k-points): 53 s (bands at 18 k-points) and 2.2 min (with a search for the band edges over many further k-points) on 16 vCPUs (AMD EPYC).", "r²SCAN+SOC single point with band energies, 2 runs (8 atoms, 72 k-points): 15 min (bands at 18 k-points) and 23 min (with a search for the band edges over many further k-points) on 4 vCPUs (Intel Xeon).", "Together these used 54 vCPU-hours."]}}